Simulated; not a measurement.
{"formula": "C15H20N2O3", "space_group": "Cc", "property": "Bader charges", "method": {"name": "r²SCAN+rVV10, with Bader's analysis of the density", "program": "our DFT code", "known_error": "In our tests on over 100 crystals, our DFT code's and VASP's mean charges of an element differed by 0.01 e in the median, and by about 0.3 e at most, in perchlorates, where our DFT code's match a calculation with all the electrons."}, "notes": ["Sites are numbered by element in the order of the structure's list, and are given only where an element's atoms differ by 0.05 e or more.", "A Bader charge is not an oxidation state: in a salt it's usually smaller, and in an alloy it also counts how the atoms share the space.", "Our own script averages the atoms' charges, and gives any maximum of the density on a bond between two like atoms of a non-metal or metalloid to those atoms.", "The remaining notes are on the crystal's structure and ground state.", "In a crystal of molecules, the gap in r²SCAN+rVV10 was typically 35 to 45% narrower than by G₀W₀ in our tests."], "values": {"mean_charges_e": {"C": 0.24, "H": 0.14, "O": -1.29, "N": -1.34}, "charges_of_unlike_sites_e": {"C1": 0.34, "C2": 0.46, "C3": 0.02, "C4": -0.04, "C5": -0.04, "C6": 0.32, "C7": 1.72, "C8": -0.05, "C9": 0.57, "C10": -0.05, "C11": -0.03, "C12": 0.46, "C13": -0.05, "C14": -0.01, "C15": 0.02, "H1": 0.07, "H2": 0.05, "H3": 0.05, "H4": 0.09, "H5": 0.63, "H6": 0.04, "H7": 0.03, "H8": 0.56, "H9": 0.01, "H10": 0.04, "H11": 0.04, "H12": 0.06, "H13": 0.62, "H14": 0.06, "H15": 0.04, "H16": 0.05, "H17": 0.15, "H18": 0.08, "H19": 0.16, "H20": 0.06, "N1": -1.4, "N2": -1.28}, "mean_basin_volumes_Å3": {"C": 9.7, "H": 5.7, "O": 17.8, "N": 12.7}}, "structure": {"cell": {"a": 6.545, "b": 12.605, "c": 16.529, "beta": 94.12}, "sites": [["C", "4a", 0, 0.0566, 0], ["C", "4a", 0.0104, 0.374, 0.2728], ["C", "4a", 0.0484, 0.3854, 0.3546], ["C", "4a", 0.0642, 0.3381, 0.9225], ["C", "4a", 0.0972, 0.3406, 0.7775], ["C", "4a", 0.1372, 0.3979, 0.5245], ["C", "4a", 0.1648, 0.3323, 0.007], ["C", "4a", 0.1839, 0.3313, 0.8562], ["C", "4a", 0.2504, 0.4069, 0.3879], ["C", "4a", 0.2674, 0.1368, 0.3293], ["C", "4a", 0.2912, 0.1298, 0.1782], ["C", "4a", 0.3554, 0.4034, 0.2509], ["C", "4a", 0.3537, 0.1469, 0.4081], ["C", "4a", 0.3868, 0.1423, 0.2628], ["C", "4a", 0.4039, 0.4165, 0.3319], ["H", "4a", 0.0618, 0.0687, 0.8522], ["H", "4a", 0.06, -0.0094, 0.9664], ["H", "4a", 0.0265, 0.4632, 0.5235], ["H", "4a", 0.0568, 0.3236, 0.5108], ["H", "4a", 0.0559, 0.1649, 0.5869], ["H", "4a", 0.1034, 0.1248, 0.9978], ["H", "4a", 0.1036, 0.1248, 0.3184], ["H", "4a", 0.1303, 0.3681, 0.1593], ["H", "4a", 0.1265, 0.1449, 0.176], ["H", "4a", 0.1919, 0.3327, 0.7265], ["H", "4a", 0.2114, 0.392, 0.5853], ["H", "4a", 0.2574, 0.1445, 0.4588], ["H", "4a", 0.2953, 0.1556, 0.5934], ["H", "4a", 0.3468, 0.3183, 0.8683], ["H", "4a", 0.312, 0.0488, 0.156], ["H", "4a", 0.3578, 0.1843, 0.1361], ["H", "4a", 0.3596, 0.143, 0.7441], ["H", "4a", 0.4232, 0.1231, 0.8933], ["H", "4a", 0.4702, 0.4062, 0.2068], ["H", "4a", 0.4951, 0.4691, 0.5625], ["O", "4a", 0.0515, 0.3445, 0.0656], ["O", "4a", 0.1752, 0.1529, 0.6252], ["O", "4a", 0.3546, 0.3173, 0.0145], ["N", "4a", 0.1618, 0.3828, 0.2218], ["N", "4a", 0.2939, 0.4169, 0.4679]], "relaxed_in": "r²SCAN+rVV10", "starting_structure": "a measured one from the Crystallography Open Database"}, "ground_state": {"method": "r²SCAN+rVV10", "program": "our DFT code", "energy_above_hull_meV_per_atom": 134, "magnetic_order": "none"}, "notes_on_the_results": {"notes": ["The remaining notes are on the crystal's structure and ground state.", "Its volume ends 6% smaller than in the measured structure from which it began. The calculation leaves out thermal and zero-point expansion."]}, "run_times": {"this_property": ["Our DFT code, r²SCAN+rVV10 single point with Bader charges (80 atoms, 75 k-points): 46 s on 16 vCPUs (AMD EPYC)."]}}